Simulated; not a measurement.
{"formula": "Sr2CoGaN", "space_group": "P4/mmm", "property": "relaxed structure and formation energy", "method": {"name": "r²SCAN", "program": "dft", "known_error": "On magnetic metals in our tests, it missed measured formation enthalpies by 0.08 eV per atom and volumes by 2% on average. Its competing phases and elements may have used any of our builds. Put on one zero, their energies agreed within 0.13 meV per atom in nine of ten, but about one magnetic run in fifty ended in another state."}, "notes": ["A learned potential took the relaxation's first steps, and DFT finished it. No distortion of lower symmetry was looked for, except any that an order of spins or orbitals brings, so the crystal may be unstable against one.", "The hull is built from a list of measured and predicted phases of these elements, in the same method. Most of those were relaxed by a learned potential and then loosely by DFT, which in a few left the potential's cell as it was.", "In our tests the cohesive energies of 22 transition metals missed by 0.4 eV per atom on average, and a compound carries its elements' errors in proportion.", "The states at the Fermi level are averaged over about 0.1 eV.", "Our list of phases has no other structure of this formula, so none was compared.", "r²SCAN can give a metal moments that are too large, or that the real one lacks, and can choose the wrong order.", "r²SCAN puts the magnetic metals Cr, Fe and Co too low in energy beside many of their compounds, so this crystal's energy above the hull may be too high."], "values": {"formation_energy_eV_per_atom": -0.452, "energy_above_hull_meV_per_atom": 116, "cohesive_energy_eV_per_atom": 3.64, "band_gap_eV": 0.0, "states_at_fermi_level_per_eV_per_atom": 0.39, "unenhanced_sommerfeld_coefficient_mJ_per_K2_per_mol_of_atoms": 0.91, "density_g_per_cm3": 4.86, "volume_Å3_per_atom": 21.71, "magnetic_order": "antiferromagnetic", "kind_of_order_is_decided_in_this_method": true, "net_moment_μB_per_formula_unit": 0.0, "dimensions_of_bonding": 3, "is_polar": false, "nearest_neighbours_Å": {"Co–N": 1.78, "Sr–N": 2.76, "Sr–Ga": 3.28}, "neighbours": {"Sr": "2 N at 2.76 Å (180° apart), 4 Co at 3.28 Å and 4 Ga at 3.28 Å", "Co": "2 N at 1.78 Å (180° apart) and 8 Sr at 3.28 Å", "Ga": "8 Sr at 3.28 Å", "N": "2 Co at 1.78 Å (180° apart) and 4 Sr at 2.76 Å [NCo₂Sr₄ octahedron]"}, "shortest_distances_of_other_pairs_Å": {"Sr–Sr": 3.57, "Co–Co": 3.57, "Ga–Ga": 3.57, "Co–Ga": 3.9}, "lowest_mixture_of_other_formulas": [{"formula": "SrCoN", "space_group": "P4/mmm", "share_of_atoms": 0.48, "formation_energy_eV_per_atom": -0.595, "structure_is_from": "our own calculations"}, {"formula": "Sr6Ga5N", "space_group": "R-3c", "share_of_atoms": 0.48, "formation_energy_eV_per_atom": -0.589, "structure_is_from": "the Materials Project"}, {"formula": "Co", "share_of_atoms": 0.04}], "energy_above_that_mixture_meV_per_atom": 116}, "structure": {"cell": {"a": 5.514, "c": 3.57}, "sites": [["Sr", "2e", 0, 0.5, 0.5], ["Co", "1a", 0, 0, 0], ["Ga", "1c", 0.5, 0.5, 0], ["N", "1b", 0, 0, 0.5]], "relaxed_in": "r²SCAN", "before_relaxation": {"source": "a calculated one from the Alexandria database", "space_group": "P4/mmm", "cell": {"a": 5.507, "c": 3.546}, "sites": [["Sr", "2e", 0, 0.5, 0.5], ["Co", "1a", 0, 0, 0], ["Ga", "1c", 0.5, 0.5, 0], ["N", "1b", 0, 0, 0.5]]}}, "notes_on_the_results": {"notes": ["The formation energy is relative to fcc Sr (ferromagnetic in r²SCAN, unlike the real metal; the moments lower that metal by about 8 meV per Sr atom), ferromagnetic fcc Co (lower in r²SCAN than its usual form), α-Ga and N₂ molecules."]}, "run_times": {"relaxation_and_ground_state": ["The learned potential PET-OMat, first guess at the structure, which DFT may not use (5 atoms): 8 s on 4 vCPUs (Intel Xeon).", "r²SCAN single point, 20 runs: from 4 s (5 atoms, 90 k-points, spin-polarised) to 50 s (5 atoms, 882 k-points, spin-polarised) on 4 vCPUs, summing to 7.2 min.", "r²SCAN single point, 3 runs (20 atoms, spin-polarised, light settings): from 14 s to 18 s (both of those: 96 k-points) on 16 vCPUs (Intel Xeon), summing to 47 s.", "r²SCAN relaxation, 3 runs (5 atoms, 350 k-points, spin-polarised, 5 steps): 10 to 19 s each on 4 vCPUs (AMD EPYC), summing to 47 s.", "r²SCAN relaxation, 4 runs (spin-polarised, 5 steps): from 7 s (10 atoms, 192 k-points) to 33 s (20 atoms, 5×5×5 k-mesh) on 16 vCPUs, summing to 86 s.", "r²SCAN single point with band energies (10 atoms, 392 k-points, bands at 123 k-points, spin-polarised): 20 s on 16 vCPUs (Intel Xeon).", "Together these used 73 vCPU-minutes."]}}